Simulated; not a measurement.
{"formula": "PdH", "space_group": "Fm-3m", "property": "the elastic constants, and the bulk, shear and Young's moduli", "method": {"name": "small strains, starting from the crystal as relaxed in OFR2", "program": "VASP 6.6.1", "run_in": "OFR2", "as_run": ["VASP strained the relaxed crystal, in OFR2."], "in_general": "The cell is strained slightly along each independent direction, its atoms are relaxed, and the elastic constants are read from the stresses, in the ground state's own method and magnetic order. The moduli are Hill's means for a dense polycrystal at 0 K. They say how a perfect crystal gives at first, and nothing of when it yields or breaks. Our DFT code, VASP or ABINIT gives the forces and stresses, and our own scripts fit the constants to them. Outside our DFT code they also relax the atoms, and they correct VASP's stress for its cutoff."}, "notes": ["VASP strained the relaxed crystal, in OFR2."], "caution": "Some of these results are doubtful; see the notes after them.", "structure": {"cell": {"a": 4.081}, "sites": [["Pd", "4a", 0, 0, 0], ["H", "4b", 0.5, 0.5, 0.5]], "relaxed_in": "OFR2", "starting_structure": "a measured one from the Crystallography Open Database"}, "values": {"bulk_modulus_in_GPa": 197, "shear_modulus_in_GPa": 39, "Young's_modulus_in_GPa": 109}, "notes_on_the_results": {"notes": ["Elastic constants in GPa (atoms relaxed under strains of about 2%): C₁₁ = 222, C₁₂ = 184, C₄₄ = 61.2.", "A polycrystal, by Hill's mean: bulk modulus 197 GPa, shear modulus 38.5 GPa, Young's modulus 109 GPa, Poisson's ratio 0.41. The crystal is so anisotropic that the mean is only a rough guide, since Reuss's and Voigt's bounds put the shear modulus between 32.6 and 44.4 GPa."]}, "run_times": {"this_calculation": ["The learned potential PET-OMat, finite-difference Hessian to precondition DFT's relaxation, 2 runs (2 atoms): 1 s each on 4 vCPUs (AMD EPYC).", "VASP, OFR2 relaxation in a fixed cell for the elastic constants, 2 runs (2 atoms, 28×28×28 k-mesh, 1 step): 2.7 min each on 16 vCPUs (AMD EPYC).", "Together these used 86 vCPU-minutes."]}}